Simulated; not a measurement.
{"series": "Crystals of Lu with 3 ligands bound by 2 N", "what_changes": "the ligands, or the crystal's form", "about": "These values are gathered from the members' own records, and the series may have further members that aren't given here. A pair of members is compared in the methods that have both. The methods disagree on it if two put it in opposite orders, each by more than any stated margin, and it's otherwise too close to tell if one is within that margin. Signs are counted likewise. A percentage is null where the mean size is within the margin. Agreement between methods doesn't show that they're right.", "quantities": [{"quantity": "the static energy of sublimation, in kJ/mol", "methods_and_checks": ["Plane-wave PAW DFT in VASP 6.6.1, at 520 eV, without spin–orbit coupling. rev-vdW-DF2 relaxed the crystal, with its cell and in its starting symmetry unless a mode at Γ proved clearly unstable, and the free molecule. r²SCAN-D4, r²SCAN+rVV10 and, in all but the dearest crystals, PBE0-D4 are single points on those structures. The compound is taken to stay this crystal and to evaporate whole: melting, other crystal forms, the loss of a ligand and decomposition weren't calculated, so a value doesn't show that it can be sublimed. In a check against measurements, rev-vdW-DF2 met our marks for enthalpies and temperatures, but missed our mark for changes between like compounds. They're mostly halides, carbonyls, cyclopentadienyls and β-diketonates, with no amide or alkoxide. Some vibrations, single points and gases' shapes were redone after its first scores. On 69 measured crystals the enthalpy's mean error was 13% in rev-vdW-DF2, 13% in r²SCAN-D4, 19% in r²SCAN+rVV10 and 11% in PBE0-D4, with biases of +8%, +3%, +17% and +3%. Part of that is the measurements', as two of one compound differ by 13% on average, in the 39 that have several. In rev-vdW-DF2 the change between 92 like pairs was off by 14 kJ/mol (81% of its mean size), with the right sign in 40 of the 53 changes of 10 kJ/mol or more. On 29, the kelvins at which a measured pressure is reached were off by 8%, 12%, 8% and 12%, in that order of methods, and the pressures by a mean 1.0, 1.6, 1.0 and 1.7 powers of ten. For the 16 metal-organics, hypothetical packings included, log10 of the calculated pressure over the measured one averaged +1.2, +1.9, +0.1 and +2.4, and 9 M(acac)3's entropies of sublimation were 12 to 20% too high, which r²SCAN+rVV10's high enthalpies offset. Hypothetical packings were off by 24% in 25 enthalpies and 15% in 6 temperatures, in rev-vdW-DF2. The worst temperature, ZrBr4's, was off by -44%."], "members": [{"member": "Lu(C8H17N2)3 (C8H17N2 is CC[N-]C(C)=NC(C)(C)C) in P2_1/c, hypothetical, packed as its analogue in COD 4331683", "rev-vdW-DF2": 149.4, "r²SCAN-D4": 131.6, "r²SCAN+rVV10": 158.0, "PBE0-D4": 118.3}, {"member": "Lu(iPr-guan)3 (iPr-guan is CC(C)N=C(N(C)C)[N-]C(C)C) in P-1, hypothetical, packed as its analogue in COD 7020315", "rev-vdW-DF2": 150.6, "r²SCAN-D4": 131.5, "r²SCAN+rVV10": 159.3, "PBE0-D4": 118.5}, {"member": "Lu(C12H19N2)3 (C12H19N2 is CC(C)N=C(C#CC1CC1)[N-]C(C)C) in P-1, hypothetical, packed as its analogue in COD 7054823", "rev-vdW-DF2": 202.8, "r²SCAN-D4": 174.3, "r²SCAN+rVV10": 207.3, "PBE0-D4": 163.0}, {"member": "Lu(C12H24N3)3 (C12H24N3 is CC(C)N=C([N-]C(C)C)N1CCCCC1) in P-1, hypothetical, packed as its analogue in COD 4131936", "rev-vdW-DF2": 181.4, "r²SCAN-D4": 154.0, "r²SCAN+rVV10": 187.3, "PBE0-D4": 142.9}, {"member": "Lu(C13H28N3)3 (C13H28N3 is CC(C)N=C([N-]C(C)C)N(C(C)C)C(C)C) in P2_1/c, hypothetical, packed as its analogue in COD 4131937", "rev-vdW-DF2": 180.3, "r²SCAN-D4": 151.4, "r²SCAN+rVV10": 186.8, "PBE0-D4": 140.4}], "agreement": {"margin": 2.0, "all methods": {"on_each_member's_sign": {"agree": 5, "disagree": 0}, "on_each_pair's_order": {"agree": 8, "disagree": 0, "too_close_to_tell": 2}}, "r²SCAN-D4 against rev-vdW-DF2": {"on_each_member's_sign": {"agree": 5, "disagree": 0}, "on_each_pair's_order": {"agree": 8, "disagree": 0, "too_close_to_tell": 2}, "mean_difference": -24.3, "mean_absolute_difference_as_percent_of_the_mean_size": 14.1, "mean_absolute_difference_in_changes_between_members_as_percent_of_their_mean_size": 23.0}, "r²SCAN+rVV10 against rev-vdW-DF2": {"on_each_member's_sign": {"agree": 5, "disagree": 0}, "on_each_pair's_order": {"agree": 8, "disagree": 0, "too_close_to_tell": 2}, "mean_difference": 6.84, "mean_absolute_difference_as_percent_of_the_mean_size": 4.0, "mean_absolute_difference_in_changes_between_members_as_percent_of_their_mean_size": 8.1}, "PBE0-D4 against rev-vdW-DF2": {"on_each_member's_sign": {"agree": 5, "disagree": 0}, "on_each_pair's_order": {"agree": 8, "disagree": 0, "too_close_to_tell": 2}, "mean_difference": -36.3, "mean_absolute_difference_as_percent_of_the_mean_size": 21.0, "mean_absolute_difference_in_changes_between_members_as_percent_of_their_mean_size": 18.4}}}]}